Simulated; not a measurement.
{"formula": "Li4FeSbO6", "space_group": "C2", "property": "relaxed structure and formation energy", "method": {"name": "r²SCAN+U (U = 2.5 eV on Fe)", "program": "dft", "known_error": "On oxides and halides with a U in our tests, it missed measured formation enthalpies by 0.03 eV per atom and volumes by 1% on average. Its competing phases and elements may have used any of our builds. Put on one zero, their energies agreed within 0.13 meV per atom in nine of ten, but about one magnetic run in fifty ended in another state."}, "notes": ["A learned potential took the relaxation's first steps, and DFT finished it. No distortion of lower symmetry was looked for, except any that an order of spins or orbitals brings, so the crystal may be unstable against one.", "The values with spin–orbit coupling rest on a further run, with no atom moved and the spins started along c. All the others leave it out.", "The hull is built from a list of measured and predicted phases of these elements, in the same method. Most of those were relaxed by a learned potential and then loosely by DFT, which in a few left the potential's cell as it was.", "The energies of the metals with a U, and of O₂, F₂ and Cl₂, each have a shift that is fitted to measured formation enthalpies.", "A label such as Li1 counts that element's sites, in the structure's order.", "The formation energy is relative to bcc Li, Fe's fitted energy, rhombohedral Sb and O₂'s fitted energy.", "Our list of phases has no other structure of this formula, so none was compared.", "Its gap is called direct or indirect in the zone of the magnetic cell, which is twice as large as the crystal's primitive cell and folds its bands.", "In our tests on oxides, the gap in r²SCAN with a U missed measured ones by 0.5 eV on average, and was about as often too wide as too narrow.", "r²SCAN+U can choose the wrong magnetic order, or give one to a crystal that really has none."], "structure": {"cell": {"a": 5.173, "b": 8.922, "c": 5.151, "beta": 109.9}, "sites": [["Li", "2a", 0, 0, 0], ["Li", "2a", 0, 0.3187, 0], ["Li", "2a", 0, 0.6673, 0], ["Li", "2b", 0, 0.1607, 0.5], ["Fe", "2b", 0, 0.829, 0.5], ["Sb", "2b", 0, 0.4942, 0.5], ["O", "4c", 0.2242, 0.6578, 0.7348], ["O", "4c", 0.2407, 0.4865, 0.2714], ["O", "4c", 0.2503, 0.8392, 0.2677]], "relaxed_in": "r²SCAN+U (U = 2.5 eV on Fe)", "before_relaxation": {"source": "a calculated one from the Open Quantum Materials Database", "space_group": "C2", "cell": {"a": 5.161, "b": 8.903, "c": 5.137, "beta": 109.86}, "sites": [["Li", "2a", 0, 0, 0], ["Li", "2a", 0, 0.3182, 0], ["Li", "2a", 0, 0.667, 0], ["Li", "2b", 0, 0.1611, 0.5], ["Fe", "2b", 0, 0.8291, 0.5], ["Sb", "2b", 0, 0.4943, 0.5], ["O", "4c", 0.227, 0.6593, 0.737], ["O", "4c", 0.2428, 0.4869, 0.268], ["O", "4c", 0.2486, 0.8377, 0.2651]]}}, "values": {"formation_energy_eV_per_atom": -2.056, "energy_above_hull_meV_per_atom": 0, "band_gap_eV": 2.77, "gap_is_direct": false, "least_direct_gap_eV": 2.79, "density_g_per_cm3": 4.48, "volume_Å3_per_atom": 9.31, "magnetic_order": "antiferromagnetic", "kind_of_order_is_decided_in_this_method": true, "net_moment_μB_per_formula_unit": 0.0, "formation_energy_with_spin_orbit_eV_per_atom": -2.052, "band_gap_with_spin_orbit_eV": 2.77, "dimensions_of_bonding": 3, "is_polar": true, "nearest_neighbours_Å": {"Sb–O": 1.98, "Fe–O": 2.02, "Li–O": 2.07}, "neighbours": {"Li1, Li2, Li3 and Li4": "6 O at 2.07 to 2.25 Å [LiO₆ octahedron, angles 82 to 97°]", "Fe": "6 O (2 at 2.02, 2 at 2.04 and 2 at 2.05 Å) [FeO₆ octahedron, angles 83 to 93°]", "Sb": "6 O (2 at 1.98, 2 at 1.99 and 2 at 2.00 Å) [SbO₆ octahedron, angles 86 to 92°]", "O1, O2 and O3": "1 Sb at 1.98 to 2.00 Å, 1 Fe at 2.02 to 2.05 Å and 4 Li at 2.07 to 2.25 Å"}, "shortest_distances_of_other_pairs_Å": {"Li–Li": 2.84, "Li–Fe": 2.95, "Li–Sb": 2.97, "Fe–Sb": 2.98}, "lowest_mixture_of_other_formulas": [{"formula": "Li3SbO4", "space_group": "P2/c", "share_of_atoms": 0.667, "formation_energy_eV_per_atom": -2.096, "structure_is_from": "the Materials Project"}, {"formula": "LiFeO2", "space_group": "I4_1/amd", "share_of_atoms": 0.333, "formation_energy_eV_per_atom": -1.949, "structure_is_from": "the Materials Project"}], "energy_above_that_mixture_meV_per_atom": -9}, "notes_on_the_results": {"notes": ["Through their 6 O, Li1 to Li3 each share edges with 8 Li, 2 Fe and 2 Sb, and corners with 2 Li (Li–O–Li 173 to 174°), 2 Fe and 2 Sb. Through its 6 O, Li4 shares edges with 6 Li, 3 Fe and 3 Sb, and corners with 6 Li (Li–O–Li 173 to 174°). Through its 6 O, Fe shares edges with 9 Li and 3 Sb, and corners with 6 Li. Through its 6 O, Sb shares edges with 9 Li and 3 Fe, and corners with 6 Li.", "Occupations of the d shells' natural orbitals, out of 1 for each spin, with U = 2.5 eV on Fe: Fe, majority 1.00 × 3, 0.99 × 2 and minority 0.27 × 2, 0.09 × 2, 0.08."]}, "run_times": {"relaxation_and_ground_state": ["The learned potential PET-OMat, first guess at the structure, which DFT may not use (12 atoms): 8 s on 4 vCPUs (Intel Xeon).", "r²SCAN+U single point, 9 runs: from 7 s (12 atoms, 60 k-points, light settings) to 84 s (24 atoms, 180 k-points, spin-polarised) on 4 vCPUs (Intel Xeon), summing to 3.5 min.", "r²SCAN+U single point, 4 runs (spin-polarised): from 5 s (24 atoms, 32 k-points, light settings) to 17 s (12 atoms, 7×7×7 k-mesh) on 16 vCPUs, summing to 43 s.", "r²SCAN+U relaxation, 2 runs (12 atoms, 100 k-points, spin-polarised): 24 s (7 steps) and 88 s (6 steps) on 4 vCPUs (AMD EPYC).", "r²SCAN+U search for the lowest filling of the orbitals (12 atoms, 3×3×3 k-mesh, spin-polarised, light settings): 1.8 min on 4 vCPUs (Intel Xeon 6975P-C).", "r²SCAN+U single point with band energies (24 atoms, 180 k-points, bands at 134 k-points, spin-polarised): 70 s on 16 vCPUs (Intel Xeon).", "r²SCAN+U single point with band energies (24 atoms, 180 k-points, bands at 25 k-points, spin-polarised): 4 s on one H100 GPU.", "r²SCAN+U single point with band energies (24 atoms, 32 k-points, bands at 13 k-points, spin-polarised): 11 s on 16 vCPUs (Intel Xeon 6975P-C).", "r²SCAN+U+SOC single point with band energies (24 atoms, 32 k-points, bands at 13 k-points): 60 s on 16 vCPUs (AMD EPYC).", "Together these used 78 vCPU-minutes and 4 s of an H100."]}}